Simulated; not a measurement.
{"formula": "MgIn2Se2S2", "space_group": "R-3m", "property": "effective masses", "method": {"name": "r²SCAN+rVV10 without spin–orbit coupling or phonons, as the bare bands' conductivity masses, averaged over each edge's carriers at 300 K", "program": "The DFT code and BoltzTraP2 26.3.1", "known_error": "In our tests against HSE06 with spin–orbit coupling, r²SCAN's mean masses were 8% off for the electrons of 12 semiconductors and 13% off for the holes of nine, which were mostly too light."}, "notes": ["A carrier's mass is the harmonic mean over directions.", "The distance to the next band is the least at one k-point, among the states within 0.1 eV of the edge.", "Spin–orbit coupling on its heavy atoms can change the masses markedly.", "Coordinates of k are in the reciprocal axes of the conventional cell.", "The remaining notes are on the crystal's structure and ground state.", "The gap in r²SCAN+rVV10 is typically 20 to 30% too narrow, by our tests."], "structure": {"cell": {"a": 3.986, "c": 38.939}, "sites": [["Mg", "3a", 0, 0, 0], ["In", "6c", 0, 0, 0.2397], ["Se", "6c", 0, 0, 0.1259], ["S", "6c", 0, 0, 0.3009]], "relaxed_in": "r²SCAN+rVV10", "starting_structure": "a calculated one, made by putting other elements into a structure from the Materials Project or the Crystallography Open Database and relaxing it with the learned potential PET-OMat"}, "values": {"electron_mass_mₑ": 0.18, "electron_masses_by_direction_mₑ": {"in the ab plane": 0.16, "along c": 0.23}, "electron_density_of_states_mass_mₑ": 0.17, "effective_density_of_conduction_states_at_300_K_per_cm3": 1.8e+18, "conduction_bottom_at": "Γ", "distance_to_the_next_conduction_band_eV": 1.03, "hole_mass_mₑ": 2.7, "hole_masses_by_direction_mₑ": {"in the ab plane": 1.9, "along c": 26}, "hole_density_of_states_mass_mₑ": 8.1, "effective_density_of_valence_states_at_300_K_per_cm3": 5.8e+20, "valence_top_at": "near k = (0, 0.09, 0.41)", "distance_to_the_next_valence_band_eV": 0.0}, "ground_state": {"method": "r²SCAN+rVV10", "program": "dft", "energy_above_hull_meV_per_atom": 9, "magnetic_order": "none"}, "notes_on_the_results": {"notes": ["The valence band comes within 0.02 eV of its top at Γ too."]}, "run_times": {"this_property": ["r²SCAN+rVV10 single point with band energies, 3 runs (7 atoms, 64 k-points): from 6 s (bands at 1 k-point) to 9 s (bands at 48 k-points) on 4 vCPUs (AMD EPYC), summing to 22 s.", "r²SCAN+rVV10 single point with band energies, 4 runs (7 atoms, 64 k-points): from 5 s (bands at 193 k-points) to 11 s (bands at 320 k-points) on 16 vCPUs (AMD EPYC), summing to 31 s.", "BoltzTraP2, band interpolation and Boltzmann transport (7 atoms, 6 bands, 507 irreducible k-points): 24 s on 4 vCPUs (AMD EPYC).", "Together these used 11 vCPU-minutes."]}}